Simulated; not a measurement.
{"formula": "SrZnOTe", "space_group": "Cmc2_1", "property": "electric field gradients and quadrupole couplings", "method": {"name": "r²SCAN", "program": "dft", "known_error": "In our tests on 74 crystals, 83 quadrupole couplings of various elements lay typically 10% from the measured ones, and within 25% four times in five, though small ones can be far off."}, "notes": ["The gradients are for atoms at rest. Vzz is the tensor's principal value of largest size. A coupling is the size of eQVzz/h, for the isotope's tabulated quadrupole moment Q (Stone, IAEA, INDC(NDS)-0833, 2021).", "Spin–orbit coupling is left out, which can move the gradients at and beside Te. In our tests it moved some heavy elements' by next to nothing, and Bi's in Bi₂Se₃ by over half.", "The remaining notes are on the crystal's structure and ground state.", "The gap of an oxide of Zn, Cd, In or tetravalent Sn in r²SCAN is often half the real one.", "With spin–orbit coupling a gap in r²SCAN is usually too narrow, so it needn't be nearer the real one than the gap without."], "caution": "The crystal's structure or ground state is in some doubt; see the notes after the results.", "structure": {"cell": {"a": 4.29, "b": 13.762, "c": 6.432}, "sites": [["Sr", "4a", 0, 0.1395, 0], ["Zn", "4a", 0, 0.4486, 0.129], ["O", "4a", 0, 0.4419, 0.4362], ["Te", "4a", 0, 0.1567, 0.5026]], "relaxed_in": "r²SCAN", "starting_structure": "a calculated one from the Open Quantum Materials Database"}, "values": {"sites": {"Sr": {"Vzz_1e21_V_per_m2": -8.43, "asymmetry": 0.79, "isotope": "87Sr", "quadrupole_coupling_size_MHz": 62.2, "highest_NQR_line_MHz": 9.81}, "Zn": {"Vzz_1e21_V_per_m2": -8.03, "asymmetry": 0.14, "Vzz_axis": "at 23° to its shortest bond (to O)", "isotope": "67Zn", "quadrupole_coupling_size_MHz": 23.7, "highest_NQR_line_MHz": 7.08}, "O": {"Vzz_1e21_V_per_m2": 8.12, "asymmetry": 0.4, "isotope": "17O", "quadrupole_coupling_size_MHz": 5.03, "highest_NQR_line_MHz": 1.46}, "Te": {"Vzz_1e21_V_per_m2": -16.8, "asymmetry": 0.28}}}, "ground_state": {"method": "r²SCAN", "program": "dft", "energy_above_hull_meV_per_atom": 47, "magnetic_order": "none"}, "notes_on_the_results": {"notes": ["Among the atoms of Zn, Vzz lies along 2 different directions.", "The remaining notes are on the crystal's structure and ground state.", "Another structure of this formula, one from OQMD in space group P6_3mc, lies 35 meV per atom below the crystal."]}, "run_times": {"this_property": ["r²SCAN single point with electric field gradients (8 atoms, 192 k-points): 15 s on 4 vCPUs (AMD EPYC)."]}}